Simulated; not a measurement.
{"formula": "Cs2InSbI6", "space_group": "R-3", "property": "orbital make-up of the electronic states", "method": {"name": "r²SCAN+rVV10, with Löwdin's projections of the states", "program": "our DFT code", "known_error": "In our tests on 61 crystals, our DFT code and VASP agreed within 0.05 eV on a centre and 1 point on a share nine times in ten, but another choice of orbitals often changes a share by 10 to 60% of itself, and typically moves a centre by 0.1 eV, or by 0.3 for an early metal's d and 0.7 for a metal's p."}, "notes": ["Our DFT code projects the states on free atoms' orbitals, made orthogonal by Löwdin's method, and our own script averages over energy, so counts and shares are approximate.", "A shell's centre is the mean energy of the middle 80% of its filled states, over all its element's atoms, and its marks are the means around their 10% and 90% points. Its count includes its share of the bonds, so a formally empty shell has one too.", "Energies are from the Fermi level, and states are counted down to −17 eV. A shell may have gaps between its marks, so its centre is a mean and needn't be a level. Weight in a distant band can pull a mark far out, and the centre too.", "Densities of states are of both spins, and are converged to about 5%, except beside narrow peaks and in dips. Those at the Fermi level are averaged over about 0.1 eV, so beside a steep edge they take in its tail.", "The empty d shell of Cs isn't projected on, though those of Ca, Sr and Ba are. So the other atoms' figures take in part of that weight, and can read up to about a fifth higher than they would beside one of those three.", "The rest of the states lies in shells that aren't named, such as most elements' outer s, or in no orbital, as between the atoms. Most metals' empty p shells aren't projected on, so their neighbours' counts and shares take in part of that weight.", "These states are calculated without spin–orbit coupling, which would split Cs 5p, I 5p, In 5p and Sb 5p.", "The remaining notes are on the crystal's structure and ground state.", "The ground state's two gaps alone don't show whether spin–orbit coupling has inverted the bands."], "caution": "The crystal's structure or ground state is in some doubt; see the notes after the results.", "structure": {"cell": {"a": 8.705, "c": 20.978}, "sites": [["Cs", "6c", 0, 0, 0.2498], ["In", "3a", 0, 0, 0], ["Sb", "3b", 0, 0, 0.5], ["I", "18f", 0.0075, 0.4674, 0.249]], "relaxed_in": "r²SCAN+rVV10", "starting_structure": "a calculated one from the Alexandria database"}, "values": {"filled_shells": {"Cs 5p": {"electrons_per_atom": 6.0, "centre_eV": -9.76, "lower_mark_eV": -9.8, "upper_mark_eV": -9.7}, "In 5s": {"electrons_per_atom": 1.7, "centre_eV": -4.52, "lower_mark_eV": -8.1, "upper_mark_eV": -1.2}, "In 5p": {"electrons_per_atom": 1.3, "centre_eV": null, "lower_mark_eV": null, "upper_mark_eV": -2.7}, "Sb 5s": {"electrons_per_atom": 1.9, "centre_eV": -9.86, "lower_mark_eV": -13.8, "upper_mark_eV": -2.9}, "Sb 5p": {"electrons_per_atom": 2.6, "centre_eV": null, "lower_mark_eV": null, "upper_mark_eV": -1.9}, "I 5p": {"electrons_per_atom": 5.4, "centre_eV": -3.44, "lower_mark_eV": -5.3, "upper_mark_eV": -2.6}}, "states_at_the_fermi_level_per_eV_per_atom": 0.004, "mean_states_per_eV_per_atom_in_ranges_from_the_fermi_level": {"−1.5 to 0 eV": 0.09, "−0.3 to 0 eV": 0.001, "0 to 0.3 eV": 0.095, "0 to 1.5 eV": 0.3}, "shares_at_the_fermi_level_percent": {"Sb 5p": 48, "In 5p": 27, "I 5p": 13, "the rest": 13}, "states_at_the_fermi_level_per_eV_per_atom_of_its_element": {"In 5s": 0.0, "In 5p": 0.011, "Sb 5s": 0.0, "Sb 5p": 0.019, "I 5p": 0.001}}, "ground_state": {"method": "r²SCAN+rVV10", "program": "our DFT code", "energy_above_hull_meV_per_atom": 65, "magnetic_order": "none"}, "notes_on_the_results": {"notes": ["Part of In 5p lies far down, among the s bands, which pull its lower mark down to −13.8 eV, and can pull its centre too, which comes out at −6.47 eV, so neither is given as a value.", "Part of Sb 5p lies far down, among the s bands, which pull its lower mark down to −11.5 eV, and can pull its centre too, which comes out at −5.36 eV, so neither is given as a value.", "Within 1.5 eV of the Fermi level the density of states, per eV and atom and averaged over about 0.1 eV, is highest (0.50) at +0.55 eV. It stays above half of that from +0.33 to +1.33 eV. Unaveraged, it is under 0.002, as in a gap or a very light band, from about −0.29 to +0.01 eV.", "The remaining notes are on the crystal's structure and ground state.", "The ground state's bands, in r²SCAN+rVV10, touch or overlap only slightly, and that functional can close a real gap."]}, "run_times": {"this_property": ["Our DFT code, r²SCAN+rVV10 single point with density of states (10 atoms, 5×5×5 k-mesh, 10×10×10 k-mesh for the density of states): 60 s on 16 vCPUs (Intel Xeon)."]}}